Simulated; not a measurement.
{"formula": "CaPdAgAu", "space_group": "I-4m2", "property": "Mössbauer parameters", "of": {"nucleus": "197Au"}, "method": {"name": "r²SCAN", "program": "dft", "known_error": "Those of linear gold(I) were 11 to 38% too small, and those of square-planar gold(III) up to 1.9 mm/s off, most of all where the measured one is near zero."}, "notes": ["Spin–orbit coupling is left out, which can move the gradients at and beside Au. In our tests it moved some heavy elements' by next to nothing, and Bi's in Bi₂Se₃ by over half.", "The line was fitted to shifts from −1.47 to +2.45 mm/s, so one outside that range may be further off."], "values": {"sites": {"Au": {"isomer_shift_mm_per_s": null, "quadrupole_splitting_mm_per_s": 2.0, "Vzz_1e21_V_per_m2": 18.9, "asymmetry": 0, "Vzz_axis": "along c"}}}, "structure": {"cell": {"a": 4.235, "c": 8.348}, "sites": [["Ca", "2a", 0, 0, 0], ["Pd", "2c", 0, 0.5, 0.25], ["Ag", "2b", 0, 0, 0.5], ["Au", "2d", 0, 0.5, 0.75]], "relaxed_in": "r²SCAN", "starting_structure": "a calculated one from the Alexandria database"}, "ground_state": {"method": "r²SCAN", "program": "dft", "energy_above_hull_meV_per_atom": 74, "magnetic_order": "none"}, "notes_on_the_results": {"notes": ["The parameters are for atoms at rest. Velocities are for the γ ray of 77.3 keV. The splitting has the sign of eQVzz, for the ground level's tabulated quadrupole moment Q of +547 mb (Stone, IAEA, INDC(NDS)-0833, 2021).", "At Au the isomer shift comes out as +3.68 mm/s.", "By Löwdin's projections in the DFT code, Au's d orbitals hold 9.70 electrons, and dxy + dx²−y² − (dxz + dyz)/2 − dz² is +0.01, with z along the axis of Vzz. These counts move charge from anions to cations, so they compare only between sites with like neighbours, and to about 0.03 electron. A positive imbalance makes Vzz more positive, but uneven p orbitals, which aren't counted, often outweigh it.", "The isomer shift is against a source in Pt, from the density at the nucleus by a straight line that is fitted to the measured shifts of 12 sites. It misses those by nearly a fifth of their range, so the shift isn't given as a value."]}, "run_times": {"this_property": ["r²SCAN single point with electric field gradients (4 atoms, 16,000 k-points): 3.5 min on 4 vCPUs (Intel Xeon).", "r²SCAN single point with electric field gradients on a coarser k-mesh as a check (4 atoms, 5,488 k-points): 71 s on 4 vCPUs (Intel Xeon).", "r²SCAN single point (4 atoms, 3,200 k-points): 37 s on 4 vCPUs (AMD EPYC).", "Together these used 21 vCPU-minutes."]}}